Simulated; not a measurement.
{"formula": "BaMg2AgGa", "space_group": "I4mm", "property": "electric field gradients and quadrupole couplings", "method": {"name": "r²SCAN", "program": "dft", "known_error": "In our tests on 74 crystals, 83 quadrupole couplings of various elements lay typically 10% from the measured ones, and within 25% four times in five, though small ones can be far off."}, "notes": ["The gradients are for atoms at rest. Vzz is the tensor's principal value of largest size. A coupling is the size of eQVzz/h, for the isotope's tabulated quadrupole moment Q (Stone, IAEA, INDC(NDS)-0833, 2021)."], "caution": "Some of these results are doubtful; see the notes after them.", "structure": {"cell": {"a": 4.766, "c": 11.562}, "sites": [["Ba", "2a", 0, 0, 0], ["Mg", "4b", 0, 0.5, 0.2398], ["Ag", "2a", 0, 0, 0.3819], ["Ga", "2a", 0, 0, 0.6138]], "relaxed_in": "r²SCAN", "starting_structure": "a calculated one from the Open Quantum Materials Database"}, "values": {"sites": {"Ba": {"Vzz_1e21_V_per_m2": 6.38, "asymmetry": 0.0, "isotope": "137Ba", "quadrupole_coupling_size_MHz": 36.4, "highest_NQR_line_MHz": 18.2}, "Mg": {"Vzz_1e21_V_per_m2": -1.17, "asymmetry": 0.46, "isotope": "25Mg", "quadrupole_coupling_size_MHz": 5.64, "highest_NQR_line_MHz": 1.63}, "Ag": {"Vzz_1e21_V_per_m2": -6.31, "asymmetry": 0.0}, "Ga": {"Vzz_1e21_V_per_m2": 4.38, "asymmetry": 0.0, "Vzz_axis": "along c (towards a neighbouring Ag)", "isotope": "69Ga", "quadrupole_coupling_size_MHz": 18.1, "highest_NQR_line_MHz": 9.05}}}, "ground_state": {"method": "r²SCAN", "program": "dft", "energy_above_hull_meV_per_atom": 28, "magnetic_order": "none"}, "notes_on_the_results": {"notes": ["By Löwdin's projections, Ga's p orbital along the axis of Vzz holds 1.01 electrons, and the two across it 1.10 each on average. These counts move charge from anions to cations, so they compare only between sites with like neighbours, and to about 0.03 electron. In our tests an imbalance of under 0.2 electron followed the gradient poorly.", "At Ba, Mg and Ag, a coarser mesh of k-points may change the gradient by up to a quarter, or by 0.04 × 10²¹ V/m² where it is small."]}, "run_times": {"this_property": ["r²SCAN single point with electric field gradients, 2 runs (5 atoms): 26 s (1,600 k-points) and 50 s (3,087 k-points) on 4 vCPUs (AMD EPYC).", "r²SCAN single point (5 atoms, 864 k-points, spin-polarised): 3.3 min on 4 vCPUs (AMD EPYC).", "Together these used 18 vCPU-minutes."]}}